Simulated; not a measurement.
{"formula": "BaMo2TeO9", "space_group": "P2_1", "property": "surface energy and band edges", "of": {"face": "(0 0 1)", "termination": "O, with Te at 0.17 Å beneath it as cut"}, "method": {"name": "r²SCAN on a slab, with HSE06 for the band edges that are marked so", "program": "dft", "known_error": "In our tests on ten faces, ionisation energies were on average 0.4 eV off in HSE06 and 0.8 in r²SCAN, and up to 1.1 and 1.7 too low (MgO), and seven faces' affinities 0.3 and 0.4 eV off on average, and up to 0.9 and 1.2; the surface energy is untested."}, "notes": ["The band edges are the crystal's own, and leave out the face's states in the gap.", "The cut breaks 4.8 Mo–O (2.11 Å) and 4.8 Te–O (1.97 Å) bonds per nm², for the two new faces together.", "The slab is bare and stoichiometric. A learned potential (PET-OMat) chose its cut and starting positions, from which r²SCAN relaxed it, with its middle held. A reconstruction may have been missed.", "The values leave out spin–orbit coupling.", "The remaining notes are on the crystal's structure and ground state.", "In a wide-gap oxide of Ti, V, Nb, Ta, Mo or W, the gap in r²SCAN is typically 0 to 15% below the measured edge of absorption, by our tests."], "caution": "Some of these results are doubtful; see the notes after them.", "structure": {"cell": {"a": 5.566, "b": 7.488, "c": 8.852, "beta": 90.74}, "sites": [["Ba", "2a", 0.2221, 0, 0.4333], ["Mo", "2a", 0.2759, 0.5273, 0.2719], ["Mo", "2a", 0.2893, 0.7065, 0.8254], ["Te", "2a", 0.1168, 0.2682, 0.9227], ["O", "2a", 0.0029, 0.1492, 0.6947], ["O", "2a", 0.0393, 0.4864, 0.8312], ["O", "2a", 0.0484, 0.3492, 0.1289], ["O", "2a", 0.2103, 0.6868, 0.0578], ["O", "2a", 0.211, 0.7237, 0.6343], ["O", "2a", 0.2737, 0.3727, 0.4183], ["O", "2a", 0.4716, 0.9081, 0.8566], ["O", "2a", 0.4844, 0.0495, 0.171], ["O", "2a", 0.4823, 0.6845, 0.3363]], "relaxed_in": "r²SCAN", "starting_structure": "a measured one from the Crystallography Open Database", "slab": {"atoms": 78, "thickness_A": 26.6, "surface_cell": {"a": 5.57, "b": 7.49, "gamma": 90.0}}}, "values": {"surface_energy_J_per_m2": 0.44, "ionisation_energy_eV": 8.13, "electron_affinity_eV": 4.99, "ionisation_energy_hse06_eV": 8.78, "electron_affinity_hse06_eV": 4.69, "gap_at_face_eV": 3.04, "filled_surface_states_above_valence_top_eV": 0.1, "tensile_surface_stress_averaged_over_directions_N_per_m": 0.5, "outer_atoms_move_out_from_slab_middle_A": {"O": 0.0}}, "ground_state": {"method": "r²SCAN", "program": "dft", "energy_above_hull_meV_per_atom": 4, "magnetic_order": "none"}, "notes_on_the_results": {"notes": ["Relaxing moves O atoms by up to 1.5 Å, so the values are of a face that has rearranged, and may no longer end as it was cut.", "Another cut of this face gives 0.49 J/m²."]}, "run_times": {"this_property": ["The learned potential PET-OMat, first guess at the structure, which DFT may not use (26 atoms): 10 s on 4 vCPUs (Intel Xeon).", "The learned potential PET-OMat, screening and relaxations of candidate slabs, 5 runs: from 2.6 min (at most 128 atoms, 1 face) to 18 min (at most 128 atoms, 14 faces) on 16 vCPUs, summing to 38 min.", "r²SCAN relaxation in a fixed cell, 9 runs (cell with vacuum): from 39 s (52 atoms, 6 k-points, 10 steps) to 2.0 min (130 atoms, 6 k-points, 10 steps) on 16 vCPUs (AMD EPYC), summing to 8.8 min.", "r²SCAN single point, 12 runs: from 21 s (52 atoms, 12 k-points, cell with vacuum) to 5.1 min (78 atoms, 70 k-points, cell with vacuum) on 16 vCPUs (AMD EPYC), summing to 12 min.", "r²SCAN single point, 7 runs: from 25 s (26 atoms, 36 k-points) to 50 s (52 atoms, 4 k-points, cell with vacuum) on 4 vCPUs (AMD EPYC), summing to 3.8 min.", "r²SCAN single point with band energies, 4 runs (cell with vacuum): from 78 s (78 atoms, 9 k-points, bands at 16 k-points) to 3.6 min (130 atoms, 6 k-points, bands at 14 k-points) on 16 vCPUs (AMD EPYC), summing to 8.1 min.", "r²SCAN single point with band energies, 2 runs (26 atoms, bands at 1 k-point): 17 s (16 k-points) and 19 s (24 k-points) on 4 vCPUs (AMD EPYC).", "HSE06 single point with band energies (26 atoms, 16 k-points, bands at 4 k-points): 42 s on 16 vCPUs (AMD EPYC).", "HSE06 single point, 3 runs (52 atoms, cell with vacuum): from 65 s (4 k-points) to 93 s (6 k-points) on 16 vCPUs (AMD EPYC), summing to 4.0 min.", "Together these used 19 vCPU-hours.", "These runs were for 6 cuts of its faces together."]}}